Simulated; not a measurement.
{"formula": "MnInCl2F", "space_group": "P4/mmm", "property": "electric field gradients and quadrupole couplings", "method": {"name": "r²SCAN+U (U = 1.7 eV on Mn)", "program": "dft", "known_error": "In our tests on 74 crystals, none a known magnet or with a U, 83 quadrupole couplings lay typically 10% from the measured ones, but small ones can be far off, and in four salts with nearly degenerate d orbitals Fe's Mössbauer splittings were mostly 1.6 to 3 times too large."}, "notes": ["The gradients are for atoms at rest. Vzz is the tensor's principal value of largest size. A coupling is the size of eQVzz/h, for the isotope's tabulated quadrupole moment Q (Stone, IAEA, INDC(NDS)-0833, 2021).", "Spin–orbit coupling is left out, which can move the gradients at and beside In. In our tests it moved some heavy elements' by next to nothing, and Bi's in Bi₂Se₃ by over half.", "The gradients are those of the magnetic state, whose order, uneven filling of the orbitals or slight distortion can give a site a gradient or an asymmetry that the structure's symmetry forbids. Where it makes a site's atoms differ, the largest is given. An NQR line leaves out the hyperfine field of that order, which would split it.", "The remaining notes are on the crystal's structure and ground state.", "In our tests on five chlorides and bromides, the gap in r²SCAN with a U was up to 1.5 eV too narrow. We have tested no fluoride, whose gap may be several eV too narrow.", "r²SCAN+U can choose the wrong magnetic order, or give one to a crystal that really has none."], "values": {"sites": {"Mn": {"Vzz_1e21_V_per_m2": -7.0, "asymmetry": 0.0, "isotope": "55Mn", "quadrupole_coupling_size_MHz": 55.9, "highest_NQR_line_MHz": 16.8}, "In": {"Vzz_1e21_V_per_m2": -0.52, "asymmetry": 0.0, "isotope": "115In", "quadrupole_coupling_size_MHz": 9.78, "highest_NQR_line_MHz": 1.63}, "Cl": {"Vzz_1e21_V_per_m2": 6.2, "asymmetry": 0.51, "Vzz_axis": "at right angles to c (towards a neighbouring Mn)", "isotope": "35Cl", "quadrupole_coupling_size_MHz": 12.2, "highest_NQR_line_MHz": 6.38}, "F": {"Vzz_1e21_V_per_m2": 8.87, "asymmetry": 0.0}}}, "structure": {"cell": {"a": 5.195, "c": 4.047}, "sites": [["Mn", "1a", 0, 0, 0], ["In", "1d", 0.5, 0.5, 0.5], ["Cl", "2f", 0, 0.5, 0], ["F", "1b", 0, 0, 0.5]], "relaxed_in": "r²SCAN+U (U = 1.7 eV on Mn)", "starting_structure": "a calculated one from the Alexandria database"}, "ground_state": {"method": "r²SCAN+U", "program": "dft", "energy_above_hull_meV_per_atom": 29, "magnetic_order": "antiferromagnetic"}, "notes_on_the_results": {"notes": ["By Löwdin's projections, Cl's p orbital along the axis of Vzz holds 1.83 electrons, and the two across it 1.86 each on average. These counts move charge from anions to cations, so they compare only between sites with like neighbours, and to about 0.03 electron. In our tests an imbalance of under 0.2 electron followed the gradient poorly."]}, "run_times": {"this_property": ["r²SCAN+U single point with electric field gradients (10 atoms, 192 k-points, spin-polarised): 35 s on 4 vCPUs (Intel Xeon).", "r²SCAN+U single point (10 atoms, 192 k-points, spin-polarised): 63 s on 4 vCPUs (Intel Xeon).", "Together these used 6.5 vCPU-minutes."]}}